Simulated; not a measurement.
{"formula": "BaCa14Mg", "space_group": "Amm2", "property": "surface energy and work function", "of": {"face": "(1 0 0)", "terminations": ["Ca, with 2 Ca at 0.12 Å, Ca at 0.23 Å and BaCa2Mg at 3.31 Å beneath it as cut", "4 Ca, with Ca at 3.12 Å beneath it as cut"]}, "method": {"name": "r²SCAN on a slab", "program": "dft", "known_error": "In our r²SCAN tests on four faces of Fe and Ni, work functions were 0.25 to 1.0 eV too low, and Fe's mean surface energy matched measurement; other magnets' are untested."}, "notes": ["The slab was started in the crystal's magnetic order, and no other was tried at the face.", "The surface stress is rough: in our test on one face of a metal, it went from 0.8 to 1.9 N/m with the mesh and the thickness.", "The cut breaks 22.4 Ca–Ca (3.86 to 4.05 Å) bonds per nm², for the two new faces together.", "The slab's two sides differ, so its energy and stress are their means, and any pair of numbers is in the order of the terminations.", "The slab is bare and stoichiometric. A learned potential (PET-OMat) chose its cut and starting positions, from which r²SCAN relaxed it, with its middle held. A reconstruction may have been missed, and no other thickness was tried."], "caution": "The crystal's structure or ground state is in some doubt; see the notes after the results.", "values": {"mean_surface_energy_J_per_m2": 0.45, "work_function_eV": [3.01, 3.03], "mean_tensile_surface_stress_averaged_over_directions_N_per_m": 0.0, "outer_atoms_move_out_from_slab_middle_A": [{"Ca": -0.04}, {"Ca": -0.06}]}, "structure": {"cell": {"a": 12.859, "b": 7.838, "c": 13.645}, "sites": [["Ba", "2a", 0, 0, 0], ["Ca", "2b", 0.5, 0, 0.0047], ["Ca", "2b", 0.5, 0, 0.5032], ["Ca", "4c", 0.2393, 0, 0.3407], ["Ca", "4c", 0.2576, 0, 0.8363], ["Ca", "4d", 0, 0.2447, 0.7515], ["Ca", "4e", 0.5, 0.2471, 0.2532], ["Ca", "8f", 0.2484, 0.2458, 0.5879], ["Mg", "2a", 0, 0, 0.5064]], "relaxed_in": "r²SCAN", "starting_structure": "a calculated one from the Alexandria database", "slab": {"atoms": 16, "thickness_A": 12.9, "surface_cell": {"a": 7.84, "b": 7.87, "gamma": 60.1}}}, "ground_state": {"method": "r²SCAN", "program": "dft", "energy_above_hull_meV_per_atom": 26, "magnetic_order": "ferromagnetic"}, "notes_on_the_results": {"notes": ["Another cut of this face gives 0.42 J/m², as the mean of its two sides.", "The remaining notes are on the crystal's structure and ground state.", "DFT often gives a metal weak moments that the real one lacks, so this one's may not be real."]}, "run_times": {"this_property": ["The learned potential PET-OMat, first guess at the structure, which DFT may not use (16 atoms): 9 s on 4 vCPUs (Intel Xeon).", "The learned potential PET-OMat, screening and relaxations of candidate slabs, 3 runs (at most 96 atoms): from 33 s (1 face) to 4.3 min (12 faces) on 16 vCPUs, summing to 5.7 min.", "r²SCAN relaxation in a fixed cell, 7 runs (spin-polarised, cell with vacuum): from 1.8 min (16 atoms, 25 k-points, 4 steps) to 16 min (32 atoms, 15 k-points, 5 steps) on 16 vCPUs, summing to 46 min.", "r²SCAN single point, 9 runs (spin-polarised): from 1.8 min (16 atoms, 49 k-points, cell with vacuum) to 21 min (32 atoms, 35 k-points, cell with vacuum) on 16 vCPUs, summing to 56 min.", "Together these used 29 vCPU-hours.", "These runs were for 6 cuts of its faces together."]}}